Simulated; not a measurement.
{"formula": "Y4ScRh5", "space_group": "P4/mmm", "property": "surface energy and work function", "of": {"face": "(0 0 1)", "termination": "half a plane of Rh, with Y at 1.74 Å, Rh at 3.49 Å, Y at 5.22 Å, Rh at 7.00 Å and Sc at 8.52 Å beneath it as cut"}, "method": {"name": "r²SCAN on a slab", "program": "dft", "known_error": "In our r²SCAN tests, work functions were 0.2 eV too low on average and up to 0.7 (37 faces of 16 crystals), and five elements' mean surface energies within 21% of measurement; compounds' are untested."}, "notes": ["The surface stress is rough: in our test on one face of a metal, it went from 0.8 to 1.9 N/m with the mesh and the thickness.", "The cut leaves half of one plane on each side, and a face that ends in a whole plane can have very different values.", "The cut breaks 35.4 Y–Rh (2.94 Å), 17.7 Rh–Rh (3.36 Å) and 8.9 Y–Y (3.48 Å) bonds per nm², for the two new faces together.", "The slab is bare and stoichiometric. A learned potential (PET-OMat) chose its cut and starting positions, from which r²SCAN relaxed it. A reconstruction may have been missed, and no other thickness was tried."], "values": {"surface_energy_J_per_m2": 1.74, "work_function_eV": 3.7, "tensile_surface_stress_averaged_over_directions_N_per_m": -1.3, "outer_atoms_move_out_from_slab_middle_A": {"Rh": -0.48}}, "structure": {"cell": {"a": 3.359, "c": 17.05}, "sites": [["Y", "2g", 0, 0, 0.194], ["Y", "2g", 0, 0, 0.3979], ["Sc", "1a", 0, 0, 0], ["Rh", "1d", 0.5, 0.5, 0.5], ["Rh", "2h", 0.5, 0.5, 0.0897], ["Rh", "2h", 0.5, 0.5, 0.2955]], "relaxed_in": "r²SCAN", "starting_structure": "a calculated one from the Alexandria database", "slab": {"atoms": 20, "thickness_A": 17.1, "surface_cell": {"a": 4.75, "b": 4.75, "gamma": 90.0}}}, "ground_state": {"method": "r²SCAN", "program": "dft", "energy_above_hull_meV_per_atom": 18, "magnetic_order": "none"}, "notes_on_the_results": {"notes": ["Another cut of this face gives 2.0 J/m², as the mean of its two sides.", "Another cut of this face gives 1.78 J/m², as the mean of its two sides.", "Another cut of this face gives 1.77 J/m², as the mean of its two sides."]}, "run_times": {"this_property": ["The learned potential PET-OMat, first guess at the structure, which DFT may not use (10 atoms): 6 s on 4 vCPUs (AMD EPYC).", "The learned potential PET-OMat, screening and relaxations of candidate slabs, 3 runs (at most 112 atoms): from 27 s (1 face) to 2.6 min (15 faces) on 16 vCPUs, summing to 3.7 min.", "r²SCAN relaxation in a fixed cell, 7 runs (cell with vacuum): from 19 s (10 atoms, 121 k-points, 4 steps) to 2.9 min (40 atoms, 33 k-points, 5 steps) on 16 vCPUs (Intel Xeon), summing to 10 min.", "r²SCAN single point, 10 runs: from 15 s (10 atoms, 1,156 k-points) to 3.0 min (50 atoms, 48 k-points, cell with vacuum) on 16 vCPUs (Intel Xeon), summing to 12 min.", "r²SCAN single point (10 atoms, 289 k-points, cell with vacuum): 79 s on 4 vCPUs (Intel Xeon).", "Together these used 6.9 vCPU-hours.", "These runs were for 7 cuts of its faces together."]}}